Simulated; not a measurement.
{"formula": "NdN", "space_group": "Fm-3m", "property": "the band gap in LAK, TASK, mTASK or HLE17, semilocal stand-ins for a hybrid", "method": {"name": "a meta-GGA made for gaps, starting from the crystal as relaxed in r²SCAN", "program": "VASP 6.6.1", "settings": {"functional": "TASK"}, "run_in": "TASK", "in_general": "Each meta-GGA is self-consistent on the ground state's structure and magnetic order, without spin–orbit coupling. Against measured gaps, our mean signed errors for s–p semiconductors and for insulators over 4.5 eV were: TASK +0.1 and −0.5 eV, mTASK +0.4 and +0.5, LAK −0.2 and −2.4, HLE17 −0.3 and −1.7, and r²SCAN −0.6 and −2.5. All were low for oxides with empty d shells, and TASK averaged −0.7 in oxides and fluorides. VASP gives the levels, and our own scripts find the band edges. Any check in GPAW calls Libxc through a wrapper of our own for LAK and HLE17, and makes some of its PAW files afresh.", "caveats": ["Our PAW files hold the 4f electrons of Nd in the core, as those of a trivalent ion, so its 4f moments and levels are left out unless a method treats that shell by name."]}, "structure": {"cell": {"a": 5.156}, "sites": [["Nd", "4a", 0, 0, 0], ["N", "4b", 0.5, 0.5, 0.5]], "relaxed_in": "r²SCAN", "starting_structure": "a measured one from the Crystallography Open Database"}, "values": {"band_gap_in_TASK_in_eV": 0.64, "excess_of_the_least_direct_gap_over_the_band_gap_in_TASK_in_eV": 0.06}, "notes_on_the_results": {"notes": ["Band gap in TASK, by VASP, on the structure that r²SCAN gave: 0.64 eV, indirect, from Γ to X. The least direct gap is 0.69 eV, at X.", "Band gap in r²SCAN itself, by our DFT code in the ground state: 0.12 eV, indirect, from Γ to X."]}, "run_times": {"this_calculation": ["VASP, TASK ground state and band-edge search (2 atoms, 8×8×8 k-mesh): 27 s on 16 vCPUs (AMD EPYC)."]}}